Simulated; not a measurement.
{"formula": "Ba2PdSn", "space_group": "R3m", "property": "optical response and colour of a metal", "method": {"name": "r²SCAN+rVV10", "program": "dft", "known_error": "In our tests on 21 metals, its reflectance near 633 nm missed the measured one by 4 percentage points in the median, but by 19 to 28 in copper, TiN and AuAl₂, and in an earlier test by 38 in VN."}, "notes": ["The spectrum is that of independent particles, without local fields or spin–orbit coupling. The free electrons' damping isn't calculated, but taken as 0.1 eV. The transitions between bands are smeared by 0.1 eV, and their lifetimes, which would smooth peaks and dips, are left out.", "A reflectance is a flat surface's at normal incidence, and the colour is that of its mirror reflection in daylight. They and ε are means over polarisations. The film is free-standing and has that mean ε, and the sunlight is AM1.5G. The sphere is far smaller than the wavelength, and a value for a range is a mean over photon energy.", "These are the figures of the magnetic order that is given, and can change much with that order. The plasma energy and colour can be far off if the moments are false. Local fields would change ε most for light polarised perpendicular to its layers.", "The lowest plasmon is taken as the first energy at which ε₁ rises through zero with an ε₂ under 2, or under 5 if that zero is sharp. The strongest peak of energy loss can lie far higher. Over 8 eV ε₁ often grazes zero, so the plasmon can be many eV wide, and another zero could have counted. Its energy hasn't been tested against measurement."], "caution": "The crystal's structure or ground state is in some doubt; see the notes after the results.", "values": {"unscreened_plasma_energy_of_free_electrons_eV": 2.5, "least_unscreened_plasma_energy_over_polarisations_eV": 1.58, "polarisation_of_plasmon_and_onset": "across c", "lowest_plasmon_eV": 8.63, "interband_onset_eV": null, "reflectance_percent": {"450 nm": 31, "550 nm": 46, "633 nm": 49, "650 nm": 50}, "permittivity_at_633_nm": {"ε1": -3.6, "ε2": 7.6}, "interband_ε2": {"0.5 eV": 31, "0.75 eV": 22, "1 eV": 26, "1.25 eV": 20, "1.5 eV": 16, "2 eV": 7.2, "3 eV": 4.8, "5 eV": 3.5}, "plasmonic_quality_−ε1/ε2_at_633_nm": 0.47, "colour_CIELAB": {"L*": 73, "a*": -3, "b*": 17, "C*": 18}, "sunlight_absorbed_by_an_opaque_piece_percent": 51, "daylight_through_a_10_nm_film_percent": 56, "width_of_hyperbolic_range_eV": 0.0, "absorption_of_a_small_sphere_in_water_um2_per_um3": {"400 to 700 nm": 36, "700 to 1350 nm": 8.5}, "mean_interband_ε2_from_800_to_2500_nm": 23}, "structure": {"cell": {"a": 4.73, "c": 26.259}, "sites": [["Ba", "3a", 0, 0, 0], ["Ba", "3a", 0, 0, 0.1623], ["Pd", "3a", 0, 0, 0.4142], ["Sn", "3a", 0, 0, 0.7481]], "relaxed_in": "r²SCAN+rVV10", "starting_structure": "a calculated one from the Alexandria database"}, "ground_state": {"method": "r²SCAN+rVV10", "program": "dft", "energy_above_hull_meV_per_atom": 126, "magnetic_order": "ferromagnetic", "kind_of_order_is_decided_in_this_method": false}, "notes_on_the_results": {"notes": ["The free electrons' plasma energy is 2.50 eV (2.8 across c and 1.6 along c). The plasmon is given for light polarised across c, where the crystal conducts best. That polarisation's ε₁ first rises through zero at 0.71 eV, but with an ε₂ of 30 that is too damped to count as a plasmon. The lowest zero that is sharp, or has little loss, is the plasmon at 8.63 eV. By axis, the lowest plasmons are: none under 8 eV (a zero at 0.71 eV is too damped) across c and 5.90 eV (a zero at 0.28 eV is too damped) along c.", "Up to 8 eV, the mean ε₂ of the transitions between bands has local peaks of 32 at 0.5 eV and 5.7 at 3.5 eV. For light polarised across c, the ε₂ of the transitions between bands is already over 1 at 0.3 eV, the lowest energy that is looked at, so no onset is given. A clear window, in which it stays under 1 just above the plasmon, is looked for only where the plasmon lies under 5 eV.", "At 633 nm, by axis, ε is −5.4 + 8.5i across c and −0.06 + 5.8i along c. Depending on the polarisation, it reflects 57% across c and 34% along c, a contrast of 23 points.", "Between 0.5 and 5 eV, a small sphere of it in water absorbs with its most prominent peak at 2.48 eV, where its cross-section for each volume is 49 μm² per μm³ and ε is −2.6 + 3.9i for the polarisation that absorbs most. By 5 eV that cross-section has risen further, to 82. The sphere's plasmon needs ε₁ near −3.5 and a small ε₂.", "From 6.76 eV to 7.78 eV, ε₁ is negative for one polarisation and positive for another, and that is the widest of several such stretches. But to count as hyperbolic it has to be larger in size than ε₂ in both, and no such range is 0.05 eV wide. Within that stretch it comes nearest at 7.64 eV, where ε is −0.49 + 1.7i across c and 0.40 + 2.1i along c.", "The remaining notes are on the crystal's structure and ground state.", "The magnetic order is undecided, since no order with opposed spins was tried. DFT often gives a metal weak moments that the real one lacks, so this one's may not be real."]}, "run_times": {"this_property": ["r²SCAN+rVV10 single point with independent-particle optics (4 atoms, 1,372 k-points, 87 bands, k·p interpolation between the k-points, spin-polarised): 61 s on 16 vCPUs (AMD EPYC)."]}}